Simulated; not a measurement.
{"series": "β-Hydride elimination from NEtMe in MH3(NEtMe), in the gas", "what_changes": "the central atom, M", "about": "These values are gathered from the members' own records, and the series may have further members that aren't given here. A pair of members is compared in the methods that have both. The methods disagree on it if two put it in opposite orders, each by more than any stated margin, and it's otherwise too close to tell if one is within that margin. Signs are counted likewise. A percentage is null where the mean size is within the margin. Agreement between methods doesn't show that they're right.", "quantities": [{"quantity": "the reaction's enthalpy at 298 K, in kJ/mol", "methods_and_checks": ["Single points, in Gaussian bases, on PBE0-D3(BJ) structures, with shared vibrational and spin–orbit terms. CCSD(T) is in a triple-zeta basis, with MP2's correction to quadruple zeta. A member may never have been made. The check that follows covers only the members that are marked as within it. On 16 measured enthalpies of reductive elimination (of H2, CH4, SiH4 or a halogen, mostly from groups 13 and 14), ωB97M-V is off by a mean of 11 kJ/mol (3.7%), and passes the marks that were set beforehand."], "members": [{"member": "SiH3(NEtMe)", "ωB97M-V": 115.8, "PBE0-D3(BJ)": 121.7, "r²SCAN-D4": 112.6, "ωB97M(2)": 115.0, "CCSD(T)": 112.9}, {"member": "GeH3(NEtMe)", "ωB97M-V": 66.0, "PBE0-D3(BJ)": 72.5, "r²SCAN-D4": 63.4, "ωB97M(2)": 68.6, "CCSD(T)": 67.1}, {"member": "SnH3(NEtMe)", "ωB97M-V": 58.0, "PBE0-D3(BJ)": 64.2, "r²SCAN-D4": 57.4, "ωB97M(2)": 60.7, "CCSD(T)": 60.1}], "agreement": {"margin": 4.0, "all methods": {"on_each_member's_sign": {"agree": 3, "disagree": 0}, "on_each_pair's_order": {"agree": 3, "disagree": 0}}, "PBE0-D3(BJ) against ωB97M-V": {"on_each_member's_sign": {"agree": 3, "disagree": 0}, "on_each_pair's_order": {"agree": 3, "disagree": 0}, "mean_difference": 6.2, "mean_absolute_difference_as_percent_of_the_mean_size": 7.8, "mean_absolute_difference_in_changes_between_members_as_percent_of_their_mean_size": 1.0}, "r²SCAN-D4 against ωB97M-V": {"on_each_member's_sign": {"agree": 3, "disagree": 0}, "on_each_pair's_order": {"agree": 3, "disagree": 0}, "mean_difference": -2.13, "mean_absolute_difference_as_percent_of_the_mean_size": 2.7, "mean_absolute_difference_in_changes_between_members_as_percent_of_their_mean_size": 4.5}, "ωB97M(2) against ωB97M-V": {"on_each_member's_sign": {"agree": 3, "disagree": 0}, "on_each_pair's_order": {"agree": 3, "disagree": 0}, "mean_difference": 1.5, "mean_absolute_difference_as_percent_of_the_mean_size": 2.5, "mean_absolute_difference_in_changes_between_members_as_percent_of_their_mean_size": 6.1}, "CCSD(T) against ωB97M-V": {"on_each_member's_sign": {"agree": 3, "disagree": 0}, "on_each_pair's_order": {"agree": 3, "disagree": 0}, "mean_difference": 0.1, "mean_absolute_difference_as_percent_of_the_mean_size": 2.5, "mean_absolute_difference_in_changes_between_members_as_percent_of_their_mean_size": 8.7}}}, {"quantity": "the saddle point's enthalpy over the separate reactants at 298 K, in kJ/mol", "methods_and_checks": ["Single points, in Gaussian bases, on PBE0-D3(BJ) structures, with shared vibrational and spin–orbit terms. CCSD(T) is in a triple-zeta basis, with MP2's correction to quadruple zeta. A member may never have been made. The check that follows covers only the members that are marked as within it. A check on 9 measured activation energies (of β-hydride elimination from alkyls of B, Al and Ga, and of the decay of SiH4, Si2H6 and GeH4) missed its marks, as only 5 gave a saddle in PBE0. With ωB97M-V added for such saddles, 9 of the same cases give one, and ωB97M-V is off by a mean of 10 kJ/mol (6.3%), and most on Si2H6, whose saddle lies under its products. Its changes between like molecules are 83% off, and too few are clear for a verdict."], "members": [{"member": "SiH3(NEtMe)", "ωB97M-V": 300.1, "PBE0-D3(BJ)": 287.8, "r²SCAN-D4": 277.2, "ωB97M(2)": 306.6, "CCSD(T)": 306.2}, {"member": "GeH3(NEtMe)", "ωB97M-V": 307.1, "PBE0-D3(BJ)": 295.9, "r²SCAN-D4": 286.1, "ωB97M(2)": 314.4, "CCSD(T)": 314.5}, {"member": "SnH3(NEtMe)", "ωB97M-V": 249.9, "PBE0-D3(BJ)": 240.7, "r²SCAN-D4": 228.9, "ωB97M(2)": 254.9, "CCSD(T)": 253.7}], "agreement": {"margin": 4.0, "all methods": {"on_each_member's_sign": {"agree": 3, "disagree": 0}, "on_each_pair's_order": {"agree": 3, "disagree": 0}}, "PBE0-D3(BJ) against ωB97M-V": {"on_each_member's_sign": {"agree": 3, "disagree": 0}, "on_each_pair's_order": {"agree": 3, "disagree": 0}, "mean_difference": -10.9, "mean_absolute_difference_as_percent_of_the_mean_size": 3.8, "mean_absolute_difference_in_changes_between_members_as_percent_of_their_mean_size": 5.4}, "r²SCAN-D4 against ωB97M-V": {"on_each_member's_sign": {"agree": 3, "disagree": 0}, "on_each_pair's_order": {"agree": 3, "disagree": 0}, "mean_difference": -21.6, "mean_absolute_difference_as_percent_of_the_mean_size": 7.6, "mean_absolute_difference_in_changes_between_members_as_percent_of_their_mean_size": 3.3}, "ωB97M(2) against ωB97M-V": {"on_each_member's_sign": {"agree": 3, "disagree": 0}, "on_each_pair's_order": {"agree": 3, "disagree": 0}, "mean_difference": 6.27, "mean_absolute_difference_as_percent_of_the_mean_size": 2.2, "mean_absolute_difference_in_changes_between_members_as_percent_of_their_mean_size": 4.0}, "CCSD(T) against ωB97M-V": {"on_each_member's_sign": {"agree": 3, "disagree": 0}, "on_each_pair's_order": {"agree": 3, "disagree": 0}, "mean_difference": 5.77, "mean_absolute_difference_as_percent_of_the_mean_size": 2.0, "mean_absolute_difference_in_changes_between_members_as_percent_of_their_mean_size": 6.3}}}]}